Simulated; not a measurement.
{"formula": "CaY4", "space_group": "I4/m", "property": "magnetic moments under pressure", "method": {"name": "r²SCAN, from cells of slightly less and more volume with the shape and atoms relaxed, at 0 K", "program": "dft", "known_error": "In our tests of r²SCAN on three strongly magnetic metals, the net moment's fall with pressure was within 12% of the measured one in two of them, but three times too small in YFe₂, and in 29 crystals whose d ln m/d ln V was 1 or more, another meta-GGA found no magnetic order in half, and typically differed by a factor of two in the rest."}, "notes": ["The remaining notes are on the crystal's structure and ground state.", "r²SCAN can give a metal moments that are too large, or that the real one lacks, and can choose the wrong order."], "structure": {"cell": {"a": 8.046, "c": 5.416}, "sites": [["Ca", "2a", 0, 0, 0], ["Y", "8h", 0.1925, 0.4015, 0]], "relaxed_in": "r²SCAN", "starting_structure": "a calculated one from the Alexandria database"}, "values": {"log_moment_slope_with_log_volume": 0.39, "hydrostatic_bulk_modulus_GPa": 33.6}, "ground_state": {"method": "r²SCAN", "program": "dft", "energy_above_hull_meV_per_atom": 119, "magnetic_order": "antiferromagnetic"}, "notes_on_the_results": {"notes": ["With 2% less and more volume (steps of 0.02 in ln V), and the shape and atoms relaxed, in the same magnetic order, the pressure changes by +0.69 and −0.65 GPa, which is a bulk modulus of 33.6 GPa. Each 1% of volume changes a by 0.35% and c by 0.30%.", "The integral of the spin density's size, which is 0.76 μB per atom, changes by −0.85% when squeezed and by +0.71% when stretched, so d ln m/d ln V is 0.39."]}, "run_times": {"this_property": ["r²SCAN relaxation in a fixed cell, 7 runs (10 atoms, 250 k-points, spin-polarised): from 19 s to 28 s (both of those: 1 step) on 16 vCPUs (Intel Xeon), summing to 2.6 min."]}}